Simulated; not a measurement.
{"step": "Al(C2H5)Br2* → Al(C2H5)Br* + Br*", "face": "Al₃Sc(111)", "about": "Part of a network of reactions for the thermal atomic layer deposition of Al3Sc on itself. The slab was cut from the crystal at rev-vdW-DF2's lattice (a = 4.094 Å), and is 7.3 Å thick, with its lowest 50% of atoms held and Al and Sc outermost. In rev-vdW-DF2 it had the lowest surface energy of 9 endings of 5 low-index faces that aren't polar, each in its smallest cell, at chemical potentials midway between those of the film's equilibria with its two neighbouring solids. In rev-vdW-DF2's tests of this slab with Cl, CO and an adatom, a finer k-mesh than the energies' moved an energy of adsorption by up to 0.03 eV (2.3%), a wider cell (where the site was the same) by 0.04 eV (2.8%), and more held layers by 0.11 eV (7.6%), where the percentages are of those energies' mean size.", "method": "Plane-wave PAW DFT in our DFT code. rev-vdW-DF2 made the structures and vibrations, from starts that learned potentials proposed, and r²SCAN+rVV10, optB88-vdW and RPBE are single points on those structures. optB88-vdW is close kin to rev-vdW-DF2, so their agreement shows little, and RPBE has no dispersion, so it binds large fragments too weakly. A star marks what is adsorbed. Each fragment is alone in its cell on a clean face, where a film that grows is crowded and rough. Energies are electronic, with no zero-point energy unless they say so. The slab is Al48Sc16, with its lowest 32 atoms held, in a cell of 1.16 nm² by 25 Å, with a dipole correction. Its k-mesh is 2×2 shifted for structures and 3×3 shifted for energies, which are extrapolated from a Gaussian smearing of 0.2 eV. Each energy had a search for lower electronic states. rev-vdW-DF2's also tested for a magnet, and the other methods have spin only where it found one. Wavenumbers are with the slab held still, so by the reduced mass the stretch of a bond to one of its atoms is too low, by up to about half where that atom is much the lighter. Reactants and products are each at their lowest found, and apart, from runs that aren't among those timed here. Free molecules and solids were relaxed in rev-vdW-DF2 too, in cells and meshes of their own, and each method has one cutoff for them and the slab. Atoms count as bonded within 1.22 times the sum of their covalent radii plus 0.1 Å, and hollows of different stacking aren't told apart.", "search": "The learned potential PET-MAD began 18 scans and 40 guesses with the bonds half made, and refined the lowest, which it also tried at 24 other places. Another learned potential climbed from 32 copies of the lowest tops. DFT tried 4 of the lowest paths, and a lower one may exist. Moves between sites and conformers are taken to be faster than the step. One calculator jumped between all these structures, which is the likely cause of any warning on its trajectory's energy.", "known_errors": ["Against 15 barriers of small molecules on Ru, Rh, Ir and NiAl, derived from measurements (three are those of functionals that match molecular beams, one of them RPBE), the mean absolute error was 0.41 eV (46% of the mean size) in rev-vdW-DF2, 0.50 (55%) in r²SCAN+rVV10, 0.35 (39%) in optB88-vdW and 0.16 (18%) in RPBE. On average rev-vdW-DF2 put the 7 from the gas 0.56 eV (77%) too low, the 5 splittings on the surface 0.29 eV (31%) too low and the 3 recombinations 0.28 eV (22%) too high. In rev-vdW-DF2, 29 differences between them of over 0.2 eV (0.87 on average) were 58% off, and 86% had the right sign. So rev-vdW-DF2 missed our pass mark (0.2 eV and 25%, with differences under 50% off and 85% right in sign). RPBE met it. Trends between faces are barely tested. No measured case had a halogen, a precursor or a large ligand, or was on Mo or a silicide.", "In all 26 whole reactions that were checked against tabulated enthalpies (of metal halides, carbonyls and RuO₄), all four methods put the way from the gaseous precursor to the film too far uphill, by a mean 1.6 to 1.9 eV a molecule (47% to 57% of the mean size). Their spread doesn't show this error, and how it's shared among the steps is unknown.", "A random 162 steps were searched again on PET-MAD alone, about three times as hard and from another seed. In rev-vdW-DF2 its top was over 0.1 eV lower (about 14% of a typical barrier) in 24, and that much higher in 11. Only 10 of the lower ones were converged saddles that lead to the products, and those were at most 0.5 eV lower.", "As a test of the program alone, VASP made r²SCAN+rVV10 single points on the same structures for 1099 steps of smaller fragments without spin. Its barriers differed from our DFT code's by a mean 0.004 eV (0.6% of their mean size), and by at most 0.03."], "outcome": "The top is a saddle that was converged on DFT's forces, with a negative curvature along its mode. DFT relaxations from its two sides gave the structures before and after it. Those could stop at 0.05 eV/Å, so either may be a shelf and no true minimum.", "top_above_the_reactants_eV": {"rev-vdW-DF2": 0.1, "r²SCAN+rVV10": 0.13, "optB88-vdW": 0.11, "RPBE": 0.1, "range": "0.03 eV, 27% of their mean size (0.03 eV without RPBE)"}, "top_above_the_free_molecule_eV": {"rev-vdW-DF2": -1.95, "r²SCAN+rVV10": -1.98, "optB88-vdW": -1.98, "RPBE": -0.8, "range": "1.18 eV, 70% of their mean size (0.03 eV without RPBE)", "signs": "agree"}, "reaction_energy_eV": {"rev-vdW-DF2": -0.11, "r²SCAN+rVV10": -0.13, "optB88-vdW": -0.08, "RPBE": -0.24, "range": "0.16 eV, 114% of their mean size (0.05 eV without RPBE)", "signs": "agree"}, "rates": {"about": "By transition-state theory, at kT/h over the highest in free energy of the top and the two sides, with no tunnelling, diffusion or count of equivalent paths. Where two fragments meet, a constant is per site, and is to be multiplied by both coverages. The adsorbate's atoms vibrate harmonically on a rigid slab, with imaginary modes and those under 50 cm⁻¹ raised to that, which understates the entropy of what is loosely bound.", "°C": [200, 300, 400], "forward": {"rev-vdW-DF2_zero_point_change_to_the_top_eV": 0.0, "rev-vdW-DF2_prefactor_over_the_top_at_300_°C_per_s": "3.6e+12", "log10_rate_constant_per_s": {"rev-vdW-DF2": [11.5, 11.7, 11.9], "r²SCAN+rVV10": [11.2, 11.5, 11.6], "optB88-vdW": [11.4, 11.6, 11.8], "RPBE": [11.5, 11.7, 11.8], "range": [0.3, 0.2, 0.3], "range_without_RPBE": [0.3, 0.2, 0.3]}}, "backward": {"rev-vdW-DF2_zero_point_change_to_the_top_eV": -0.01, "rev-vdW-DF2_prefactor_over_the_top_at_300_°C_per_s": "2.0e+12", "log10_rate_constant_per_s": {"rev-vdW-DF2": [10.2, 10.6, 10.8], "r²SCAN+rVV10": [9.7, 10.1, 10.5], "optB88-vdW": [10.3, 10.7, 10.9], "RPBE": [8.8, 9.5, 9.9], "range": [1.5, 1.2, 1.0], "range_without_RPBE": [0.6, 0.6, 0.4]}}, "from_the_gas": {"about": "Of an ideal gas that is trapped at every collision, and then either leaves or takes this step, on 15 sites a nm².", "collisions_per_site_and_s_at_10_Pa": [5500.0, 5000.0, 4600.0], "log10_chance_per_collision": {"rev-vdW-DF2": [0.0, 0.0, 0.0], "r²SCAN+rVV10": [0.0, 0.0, 0.0], "optB88-vdW": [0.0, 0.0, 0.0], "RPBE": [0.0, 0.0, -0.1], "range": [0.0, 0.0, 0.1], "range_without_RPBE": [0.0, 0.0, 0.0]}}}, "in_rev-vdW-DF2": {"apart": {"Al(C2H5)Br2*": "Al to 2 Al and 1 Sc; Br to 1 Sc (×2)", "Al(C2H5)Br*": "Al to 2 Al and 1 Sc; Br to 1 Sc", "Br*": "Br to 2 Al and 1 Sc"}, "along_the_path": {"before": {"eV_against_the_top_on_the_structures_mesh": -0.11, "parting_Al1–Br2_Å": 2.59, "bonded": "Al to 2 Al and 1 Sc; Br to 1 Sc (×2)"}, "top": {"eV_against_the_top_on_the_structures_mesh": 0.0, "parting_Al1–Br2_Å": 3.43, "bonded": "Al to 1 Al and 1 Sc; Br to 2 Al and 1 Sc; Br to 1 Sc"}, "after": {"eV_against_the_top_on_the_structures_mesh": -0.21, "parting_Al1–Br2_Å": 4.52, "bonded": "Al to 2 Al and 1 Sc; Br to 2 Al and 1 Sc; Br to 1 Sc"}}, "at_the_top": {"bonds_to_the_slab_Å": {"Al1–Al(s)": [2.56], "Al1–Sc(s)": [2.98], "Br2–Sc(s)": [2.71], "Br2–Al(s)": [2.88, 2.9], "Br3–Sc(s)": [2.88]}, "own_bonds_Å": {"Al1–Br3": 2.39, "Al1–C4": 1.98, "C4–C7": 1.53}, "bader_charge_e": -1.17, "bader_charges_e": {"Al1": 1.03, "Br2": -0.72, "Br3": -0.79, "C4": -0.66, "C7": 0.02}, "work_function_eV": {"clean": 4.43, "with_it": 4.4}, "d_band_centre_of_the_bonded_atoms_when_clean_eV": 1.95, "largest_move_of_a_slab_atom_Å": 0.2, "wavenumbers_cm-1": "58i 26 36 43 61 71 78 85 94 127 182 213 247 341 574 587 899 928 988 1153 1210 1352 1386 1439 1443 2893 2917 2947 2965 2978", "structure_Å": "Al1 0.00 0.00 2.17; Br2 2.40 -2.45 2.13; Br3 1.17 1.99 2.79; C4 -0.77 -0.93 3.73; H5 0.04 -1.02 4.48; H6 -1.51 -0.23 4.17; C7 -1.41 -2.29 3.45; H8 -1.83 -2.74 4.37; H9 -0.69 -3.01 3.04; H10 -2.24 -2.20 2.73; Sc(s) 0.91 1.76 -0.07; Al(s) -0.56 -0.81 -0.19; Sc(s) 3.77 -3.25 -0.06; Al(s) 0.81 -3.35 -0.12; Al(s) 2.39 -0.66 -0.14"}}, "notes": ["No barrier was sought between the gas and its adsorbed state."], "run_times": ["a search for a fragment's poses with the learned potential PET-MAD (74 atoms): 544 s on 16 vCPUs (AMD EPYC).", "a search for a step's saddles with the learned potential PET-MAD (74 atoms): 410 s on 16 vCPUs (AMD EPYC).", "rev-vdW-DF2 search for a saddle and its ends in our DFT code, with the learned potential PET-MAD choosing the steps, 2 runs (74 atoms): 250 to 478 s each on 16 vCPUs (AMD EPYC).", "rev-vdW-DF2 relaxation of a slab in our DFT code (64 atoms): 17 s on 16 vCPUs (AMD EPYC).", "rev-vdW-DF2 single point on a slab in our DFT code, with a search for lower electronic states, 3 runs (64 to 74 atoms): 14 to 196 s each on 16 vCPUs (AMD EPYC).", "r²SCAN+rVV10 single point on a slab in our DFT code, with a search for lower electronic states, 2 runs (64 to 74 atoms): 59 to 92 s each on 16 vCPUs (AMD EPYC).", "optB88-vdW single point on a slab in our DFT code, with a search for lower electronic states, 2 runs (64 to 74 atoms): 20 to 23 s each on 16 vCPUs (AMD EPYC).", "RPBE single point on a slab in our DFT code, with a search for lower electronic states, 2 runs (64 to 74 atoms): 12 to 30 s each on 16 vCPUs (AMD EPYC, Intel Xeon).", "searches for saddles and their ends with a learned potential, and not DFT (74 atoms): 19 s on one shared H100.", "rev-vdW-DF2 force constants of an adsorbate by finite differences in our DFT code, 2 runs (74 atoms): 303 to 839 s each on 16 vCPUs (AMD EPYC)."]}